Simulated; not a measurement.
{"formula": "AlF3", "space_group": "Pm-3m", "property": "point defect", "of": {"defect": "F vacancy"}, "method": {"name": "DD-RSH-CAM supercell at one k-point, with the atoms held where r²SCAN left them after a search in PBEsol, and corrected for its size", "program": "VASP 6.6.1, with our DFT code for the band gap and the permittivities, and pydefect 0.10.1 for the correction", "known_error": "Seven anion vacancies' levels were 0.2 eV from measured ones on average."}, "notes": ["Charges from +1 to −1 were calculated, in a supercell of 64 atoms whose images lie 10.2 Å apart. There, at one mean-value k-point, away from Γ, VASP relaxed seven defect structures with PBEsol, and then, with r²SCAN, the best at each charge that the defect held. A relaxation stops, often at its first step in the second functional, once it is predicted to gain under 4 meV more in the first or 8 meV in the second, and that gain is counted. One that runs out of steps may have up to 50 meV left. The size correction (after Kumagai and Oba) uses a static permittivity of 4.6.", "In our tests on seven alkali halides, DD-RSH-CAM's gap was within 0.45 eV of the measured one in five, and 0.8 and 1.3 eV too wide in the two fluorides. So this gap may be too wide, and levels may lie nearer one edge or both than is given.", "The remaining notes are on the crystal's structure and ground state.", "A real form can lie above another if it is made at high pressure or temperature. DFT can also misrank two forms, as r²SCAN puts rutile above anatase, and hcp Co above bcc.", "The gap of a halide in r²SCAN is typically 25 to 35% too narrow, by our tests."], "caution": "Some of these results are doubtful; see the notes after them.", "structure": {"cell": {"a": 3.596}, "sites": [["Al", "1a", 0, 0, 0], ["F", "3d", 0.5, 0, 0]], "relaxed_in": "r²SCAN", "starting_structure": "a calculated one from the Materials Project"}, "values": {"host_band_gap_eV": 15.31, "stable_charges": [1, 0, -1], "transition_levels": [{"charges": "+1/0", "above_valence_band_eV": 10.82, "below_conduction_band_eV": 4.49}, {"charges": "0/-1", "above_valence_band_eV": 11.32, "below_conduction_band_eV": 3.99}]}, "ground_state": {"method": "r²SCAN", "program": "our DFT code", "energy_above_hull_meV_per_atom": 10, "magnetic_order": "none"}, "notes_on_the_results": {"notes": ["The perfect crystal gains by a distortion that a defect or a carrier set off in another calculation, so it is probably unstable at 0 K, and these numbers are for the undistorted form.", "VASP then ran DD-RSH-CAM on three of the defect's structures and on the perfect cell, with the atoms held. Those are the states that were stable in r²SCAN or might become so, and the hybrid hasn't tested any other charge. The valence-band top is the perfect cell's highest level, moved by r²SCAN's step from its k-point to the true top, and the gap of 15.3 eV is DD-RSH-CAM's by our DFT code. DD-RSH-CAM's share of exact exchange falls from 100% at short range to 54% at long range, which is the inverse of the crystal's electronic permittivity, and is half way between at 0.3 Å.", "As the Fermi level rises through the gap, the defect's charge goes from +1 to 0, then −1. (+1/0) lies 10.82 eV above the valence-band top and 4.49 eV below the conduction-band bottom. (0/−1) lies 11.32 eV above the valence-band top and 3.99 eV below the conduction-band bottom.", "Counting from the valence-band top, the study from r²SCAN's energies, in HSE06's gap of 10.1 eV, has (+1/0) at 6.98 eV; (0/−1) at 7.70 eV. That puts (+1/0) 3.13 eV and (0/−1) 2.41 eV below HSE06's conduction-band bottom.", "At a charge of +1, its 2 nearest Al (at first 1.80 Å away) move about 0.2 Å outwards. At a charge of 0, with one unpaired electron and 62% of the atoms' spin on two Al, its 2 nearest Al (at first 1.80 Å away) move about 0.1 Å inwards. At a charge of −1, its 2 nearest Al (at first 1.80 Å away) move about 0.45 Å inwards.", "The remaining notes are on the crystal's structure and ground state.", "The crystal's relaxation began in space group P321 with 12 atoms in the primitive cell, and ended within 0.03 Å of the higher symmetry of space group Pm-3m.", "The crystal lies 10 meV per atom above another structure of this formula, a measured one (COD 1000467) in space group R-3c."]}, "run_times": {"this_property": ["Our DFT code, r²SCAN DFPT permittivity and Born charges with their ground state (4 atoms, 256 k-points, further k-points of its own for the field's response): 5 s on 4 vCPUs (AMD EPYC).", "Our DFT code, RPA@r²SCAN dielectric matrix at one q-point with its ground state (4 atoms, 3×3×3 k-mesh, 417 empty bands, 150 eV screening cutoff): 3 s on 4 vCPUs (AMD EPYC).", "Our DFT code, DD-RSH-CAM single point (4 atoms, 108 k-points): 5 s on 16 vCPUs (AMD EPYC).", "Our DFT code, DD-RSH-CAM's screened stand-in single point with band energies (4 atoms, 108 k-points, bands at 1 k-point): 6 s on 16 vCPUs (AMD EPYC).", "Our DFT code, r²SCAN single point (4 atoms, 256 k-points): 4 s on 4 vCPUs (AMD EPYC).", "Our DFT code, HSE06 single point with band energies (4 atoms, 108 k-points, bands at 1 k-point): 4 s on 16 vCPUs (AMD EPYC).", "Our DFT code, r²SCAN single point with band energies (4 atoms, 500 k-points, bands at 4 k-points): 5 s on 4 vCPUs (AMD EPYC).", "Our DFT code, r²SCAN DFPT Γ-point phonons, permittivity and Born charges with their ground state (4 atoms, 256 k-points, further k-points of its own for the field's response): 6 s on 4 vCPUs (AMD EPYC).", "pydefect, finite-size charge corrections, 8 runs: 2 to 3 s each on 4 vCPUs (AMD EPYC), summing to 17 s.", "Its runs, timed or not, include those on the perfect crystal, and the semilocal search for the defect's structures."]}}